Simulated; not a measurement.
{"formula": "C14H12BBrN2O2", "space_group": "C2/m", "property": "refractive index and optical absorption", "method": {"name": "r²SCAN+rVV10 by independent particles, moved to HSE06's gap, without excitons, local fields, phonons or spin–orbit coupling", "program": "dft", "known_error": "In our tests on three crystals of molecules or rare-gas atoms the refractive index was 6 to 9% too high, partly because their relaxed cells are denser than the measured ones."}, "notes": ["Local fields, which are strong in a molecule or a molecular ion, would lower the index most along its bonds, and can halve the birefringence, though they hardly changed a carbonate's.", "The onsets rest on HSE06's gap, which is too narrow in such crystals, and leave out excitons, which lower a real edge and so take back much of that error, or reverse it. In our two tests, that gap lay 0.3 and 0.4 eV above the measured edge of absorption.", "Coordinates of k are in the reciprocal axes of the conventional cell.", "The remaining notes are on the crystal's structure and ground state.", "In a crystal of molecules, the gap in r²SCAN+rVV10 was typically 35 to 45% narrower than by G₀W₀ in our tests."], "caution": "The crystal's structure or ground state is in some doubt; see the notes after the results.", "values": {"refractive_index_at_long_wavelengths": 1.82, "electronic_permittivity": 3.3, "refractive_index_at_589_nm": 1.88, "refractive_index_at_589_nm_by_polarisation": {"at 30° from a": 1.52, "at 22° from c": 2.02, "along b": 2.04}, "birefringence_at_long_wavelengths": 0.455, "birefringence_at_589_nm": 0.52, "abbe_number": 19, "onset_of_direct_absorption_at_1_per_μm_eV": 3.92, "onset_above_band_gap_eV": 0.27, "onset_of_direct_absorption_at_10_per_μm_eV": 4.49, "direct_absorption_at_589_nm_per_μm": 0, "efficiency_of_an_ideal_solar_cell_0.5_μm_thick_by_direct_absorption_percent": 0.2}, "structure": {"cell": {"a": 11.872, "b": 11.597, "c": 9.624, "beta": 97.75}, "sites": [["C", "4i", 0.0744, 0, 0.2242], ["C", "4i", 0.1228, 0, 0.0968], ["C", "4i", 0.2908, 0, 0.5711], ["C", "4i", 0.3742, 0, 0.3142], ["C", "8j", 0.0514, 0.1075, 0.2828], ["C", "8j", 0.0768, 0.2066, 0.2163], ["C", "8j", 0.1243, 0.1977, 0.0905], ["C", "8j", 0.1463, 0.3952, 0.6243], ["C", "8j", 0.1878, 0.3969, 0.4959], ["H", "8j", 0.0133, 0.1099, 0.3791], ["H", "8j", 0.0616, 0.2912, 0.2571], ["H", "8j", 0.1332, 0.3143, 0.6763], ["H", "8j", 0.1438, 0.2756, 0.0357], ["H", "8j", 0.195, 0.0986, 0.8665], ["H", "8j", 0.2045, 0.316, 0.4461], ["B", "4i", 0.2434, 0, 0.716], ["O", "8j", 0.2231, 0.104, 0.7739], ["N", "8j", 0.1464, 0.099, 0.0319], ["Br", "4i", 0.4313, 0, 0.1383]], "relaxed_in": "r²SCAN+rVV10", "starting_structure": "a measured one from the Crystallography Open Database"}, "ground_state": {"method": "r²SCAN+rVV10", "program": "dft", "energy_above_hull_meV_per_atom": 248, "magnetic_order": "none"}, "notes_on_the_results": {"notes": ["Every transition is moved up by 0.78 eV, which makes the least direct gap 3.66 eV, as in HSE06. That is also its band gap, to within 0.02 eV.", "The transition across r²SCAN+rVV10's least direct gap, at a point near k = (0, 0.6, 0.5), is weak: its Kane energy 2|p|²/m is 0.01 eV, as a mean over polarisations. The first transition at that point whose mean Kane energy is 1 eV or more lies 1.00 eV higher.", "Some polarisation reaches 1 per μm at 3.84 eV, and at 4.46 eV all of them do, a spread of 0.62 eV. The first polarisation lies along b and the last at 22° from a, 90° apart. In between, the strongest absorption falls back to 0.63 per μm, at 4.10 eV.", "Up to 11 eV, the mean ε₂, smoothed by 0.1 eV, has 6 peaks, of which the lowest in energy and the most prominent are 5.3 at 4.7 eV, 4.9 at 6.0 eV, 1.5 at 7.4 eV and 2.2 at 8.9 eV.", "The remaining notes are on the crystal's structure and ground state.", "Its volume ends 8% smaller and its cell's a ends 6% shorter than in the measured structure from which it began. The calculation leaves out thermal and zero-point expansion."]}, "run_times": {"this_property": ["HSE06 single point with band energies (64 atoms, 18 k-points, bands at 5 k-points): 43 s on 32 vCPUs (Intel Xeon).", "r²SCAN+rVV10 single point with independent-particle optics (64 atoms, 30 k-points, 257 bands, k·p interpolation between the k-points): 89 s on 16 vCPUs (Intel Xeon).", "r²SCAN+rVV10 single point with independent-particle optics (64 atoms, 30 k-points, 1 k-point for the optics, 90 empty bands): 31 s on 16 vCPUs (Intel Xeon).", "Together these used 55 vCPU-minutes."]}}